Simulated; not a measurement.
{"property": "binding energies and charge levels of a defect pair", "host": "wurtzite GaN", "formula": "GaN", "space_group": "P6_3mc", "defect": "As on a site of N next to As on a site of N", "symbol": "As_N–As_N", "method": "The defects' values and the gaps are calculated by DFT, and not measured. The main ones are the hybrid HSE06's, with r²SCAN's beside them where those were obtained. The program is the DFT code, a plane-wave PAW code, at 420 eV, with one mean-value k-point in each supercell. In every functional the cell is held at r²SCAN's lattice, and the host's sites and the distances between them are r²SCAN's. At each charge r²SCAN relaxed many starts in the small cell (sites, bonds made or broken, spins and random moves), and the best of those in the main cell. HSE06 then relaxed the best few at the charges that might be stable, with further starts where a carrier might settle on one atom. Charged cells have Kumagai and Oba's correction (Phys. Rev. B 89, 195205), by our own code, with the static permittivity. Band edges are the perfect crystal's in the same functional, a hybrid's from a coarse mesh plus r²SCAN's change to a fine one, and they aren't shifted to the measured gap. As a check of the size, r²SCAN's lowest structures were relaxed again in the large cell. There is no spin–orbit coupling, dispersion term or vibrational energy. Each run's spin is collinear and fixed. Open shells with no net spin were tried only on dangling bonds in a covalent crystal, or where some moments had turned over by themselves. Holes on separate anions were mostly tried only with parallel spins, so their net spin is undecided.", "known_error": "Against 60 measured levels of pairs, most of them in Si and none a deep one in an oxide, this method's HSE06 missed by 0.09 eV on average and by at most 0.42, so close levels or spins may be in the wrong order, and 14 of the 60 came out metastable or at or beyond a band's edge. Against 18 measured binding energies HSE06 missed by 0.21 eV on average and by at most 0.74, nearly always binding too strongly. Other functionals' values weren't checked against measurements. Levels in wide-gap oxides and nitrides are probably less sure, since they move with the share of exact exchange. The large cell moved about 95% of r²SCAN's levels and bindings by 0.09 eV or less, though it tends to move a layered host's further. Searching 61 defects again, with three times the random moves, found a lower state in HSE06 for 5 of them, by 0.2 to 0.5 eV, and at 7 of 183 stable charges.", "definitions": "The two parts are nearest neighbours of their kinds of site, and an interstitial lies beside its partner or on an atom beside it. A binding energy is the separate parts' energy less the pair's, so it's positive where they attract. At a fixed charge the parts share it in the cheapest way that their counted states allow, which may leave a hole (h⁺) or an electron (e⁻) to the crystal. At a given Fermi level each has its own stable charge, and electrons come and go at that level. A neutral defect is the lowest of its neutral state and its charged ones with their carriers given to the crystal, at the band's edge or self-trapped. Each charge has the lowest sites, shape and spin that were found for it, so a level may join states on unlike sites. Levels are thermodynamic. Stable charges, structures and unlabelled values are HSE06's. A level at or just beyond an edge is of a localised state, and may lie inside the real gap, above all where HSE06's is too narrow. Another functional's values are for the same charges, from its own valence band, and may lie outside its own gap. They're left out where no such state was obtained in it, or its lowest isn't counted. A state isn't counted if a carrier has over 30% of its weight spread on the far half of the atoms, so shallow, hydrogen-like levels are missing, and such a donor or acceptor shows as charged across the gap. Nor is one in which the host breaks down at an extreme charge, by joining its anions with more holes than the parts bring or by further atoms leaving their sites, though most that have a milder charge's shape do count, as do most pairs with v_O at +2. Such states weren't searched in full. A state's energy is its cell's less the perfect cell's, with its electrons exchanged at the valence band's top and no reservoir for its atoms. Its nearest atoms are in Å from its middle. An atom's moment is the spin in its share of the cell, which can be a neighbour's dangling bond's. A small v is a vacancy.", "notes_with_values_in_HSE06_unless_they_name_another_method": [], "band_gap_eV": {"HSE06": 3.2, "r2SCAN": 2.35}, "binding_energies": {"at_fixed_charge": [{"reaction": "As_N(+1) + As_N(+1) → As_N–As_N(+2)", "binding_eV": {"HSE06": 1.56, "r2SCAN": 1.14, "r2SCAN_in_the_large_cell": 1.19}}, {"reaction": "As_N(0) + As_N(+1) → As_N–As_N(+1)", "binding_eV": {"HSE06": 0.82, "r2SCAN": 0.68, "r2SCAN_in_the_large_cell": 0.73}}, {"reaction": "As_N(0) + As_N(0) → As_N–As_N(0)", "binding_eV": {"HSE06": -0.02, "r2SCAN": -0.03, "r2SCAN_in_the_large_cell": 0.02}}], "by_fermi_level_in_HSE06": [{"fermi_level": "the valence band's top", "reaction": "As_N(+1) + As_N(+1) → As_N–As_N(+2)", "binding_eV": {"HSE06": 1.56}}, {"fermi_level": "mid-gap", "reaction": "As_N(0) + As_N(0) → As_N–As_N(0)", "binding_eV": {"HSE06": -0.02}}, {"fermi_level": "the conduction band's bottom", "reaction": "As_N(0) + As_N(0) → As_N–As_N(0)", "binding_eV": {"HSE06": -0.02}}], "between_neutral_defects_in_HSE06": {"binding_eV": {"HSE06": -0.02}, "with_their_carriers_in_the_crystal": []}, "further_apart_in_r2SCAN": {"charge": 0, "about": "Some pairings beyond nearest neighbours, on the nearest pair's kinds of site, each relaxed once at its spin, with no search. A negative energy means that it's bound more strongly.", "pairings": [{"sites_apart_Å": 4.5, "energy_above_the_nearest_pair_eV": {"r2SCAN": -0.11}}, {"sites_apart_Å": 4.5, "energy_above_the_nearest_pair_eV": {"r2SCAN": -0.1}}, {"sites_apart_Å": 4.5, "energy_above_the_nearest_pair_eV": {"r2SCAN": -0.09}}, {"sites_apart_Å": 4.5, "energy_above_the_nearest_pair_eV": {"r2SCAN": -0.06}}]}}, "stable_charges_in_HSE06": [2, 1, 0], "charge_transition_levels": [{"transition": "(+2/+1)", "above_valence_band_eV": {"HSE06": 1.13, "r2SCAN": 0.52, "r2SCAN_in_the_large_cell": 0.51}, "below_conduction_band_in_HSE06_eV": 2.06}, {"transition": "(+1/0)", "above_valence_band_eV": {"HSE06": 1.25, "r2SCAN": 0.77, "r2SCAN_in_the_large_cell": 0.77}, "below_conduction_band_in_HSE06_eV": 1.95}], "parts_alone": {"As_N": {"stable_charges_in_HSE06": [1, 0], "charge_transition_levels": [{"transition": "(+1/0)", "above_valence_band_eV": {"HSE06": 0.4, "r2SCAN": 0.06, "r2SCAN_in_the_large_cell": 0.05}, "below_conduction_band_in_HSE06_eV": 2.79}]}}, "states": [{"method": "HSE06", "charge": 4, "stable_for_fermi_levels_eV": null, "net_spin_μB": 2, "structure": "One As lies 0.33 Å from a 4-fold site of N, with 4 Ga at 2.34 to 2.61 Å and 1 As at 2.47 Å. One As lies 0.38 Å from a 4-fold site of N, with 4 Ga at 2.34 to 2.51 Å and 1 As at 2.47 Å. Those two atoms are 2.47 Å apart. Its largest moments, in μB, are 0.42 on As and 0.30 on As.", "energy_eV": {"HSE06": -8941.232}, "of_which_Kumagai_Oba_correction_eV": 3.338}, {"method": "HSE06", "charge": 3, "stable_for_fermi_levels_eV": null, "net_spin_μB": 1, "structure": "One As lies 0.33 Å from a 4-fold site of N, with 4 Ga at 2.33 to 2.59 Å and 1 As at 2.44 Å. One As lies 0.41 Å from a 4-fold site of N, with 4 Ga at 2.34 to 2.51 Å and 1 As at 2.44 Å. Those two atoms are 2.44 Å apart. Its largest moments, in μB, are 0.40 on As.", "energy_eV": {"HSE06": -8942.106}, "of_which_Kumagai_Oba_correction_eV": 2.087}, {"method": "HSE06", "charge": 2, "stable_for_fermi_levels_eV": [0.0, 1.13], "net_spin_μB": 0, "structure": "One As lies 0.36 Å from a 4-fold site of N, with 4 Ga at 2.31 to 2.52 Å and 1 As at 2.51 Å. One As lies 0.35 Å from a 4-fold site of N, with 4 Ga at 2.31 to 2.53 Å and 1 As at 2.51 Å. Those two atoms are 2.51 Å apart.", "energy_eV": {"HSE06": -8942.674}, "of_which_Kumagai_Oba_correction_eV": 1.075, "nearest_atoms": ["As -1.25 0.00 0.00", "As 1.25 0.00 0.00", "Ga 1.56 -2.13 0.87", "Ga -1.58 -2.12 0.86", "Ga 1.57 0.08 -2.30", "Ga -1.58 0.08 -2.30", "Ga 0.00 1.59 1.17", "Ga -3.34 1.14 0.83", "Ga 3.34 1.15 0.84"], "next_state_found": {"method": "HSE06", "higher_by_eV": {"HSE06": 0.18}, "net_spin_μB": 0, "structure": "One As lies 0.32 Å from a 4-fold site of N, with 4 Ga at 2.32 to 2.39 Å and 1 As at 2.52 Å. One As lies 0.34 Å from a 4-fold site of N, with 4 Ga at 2.31 to 2.56 Å and 1 As at 2.52 Å. Those two atoms are 2.52 Å apart."}}, {"method": "HSE06", "charge": 1, "stable_for_fermi_levels_eV": [1.13, 1.25], "net_spin_μB": 1, "structure": "One As lies on a 4-fold site of N, with 4 Ga at 2.28 to 2.34 Å. One As lies on a 4-fold site of N, with 4 Ga at 2.28 to 2.34 Å. Those two atoms are 3.00 Å apart. Its largest moments, in μB, are 0.27 on As and 0.27 on As.", "energy_eV": {"HSE06": -8941.54}, "of_which_Kumagai_Oba_correction_eV": 0.38, "nearest_atoms": ["As -1.50 0.00 0.00", "As 1.50 0.00 0.00", "Ga -1.58 -2.13 0.83", "Ga 1.56 -2.13 0.83", "Ga 1.57 0.04 -2.29", "Ga 0.00 1.40 1.03", "Ga -1.59 0.04 -2.29", "Ga -3.41 1.09 0.80", "Ga 3.40 1.10 0.81"], "next_state_found": {"method": "HSE06", "higher_by_eV": {"HSE06": 0.1}, "net_spin_μB": 1, "structure": "One As lies on a 4-fold site of N, with 4 Ga at 2.28 to 2.35 Å. One As lies on a 4-fold site of N, with 4 Ga at 2.29 to 2.30 Å. Those two atoms are 3.02 Å apart. Its largest moments, in μB, are 0.29 on As and 0.25 on As."}}, {"method": "HSE06", "charge": 0, "stable_for_fermi_levels_eV": [1.25, 3.2], "net_spin_μB": 0, "structure": "One As lies on a 4-fold site of N, with 4 Ga at 2.24 to 2.27 Å. One As lies on a 4-fold site of N, with 4 Ga at 2.24 to 2.27 Å. Those two atoms are 3.30 Å apart.", "energy_eV": {"HSE06": -8940.289}, "of_which_Kumagai_Oba_correction_eV": 0, "nearest_atoms": ["As -1.65 0.00 0.00", "As 1.65 0.00 0.00", "Ga -3.48 1.05 0.77", "Ga 3.47 1.06 0.78", "Ga 0.00 1.24 0.92", "Ga -1.59 -2.12 0.79", "Ga 1.57 -2.12 0.78", "Ga 1.58 0.02 -2.27", "Ga -1.59 0.01 -2.27"], "next_state_found": {"method": "HSE06", "higher_by_eV": {"HSE06": 0.07}, "net_spin_μB": 0, "structure": "One As lies on a 4-fold site of N, with 4 Ga at 2.26 Å. One As lies on a 4-fold site of N, with 4 Ga at 2.25 to 2.27 Å. Those two atoms are 3.29 Å apart."}}], "search": {"charges_tried": [-2, -1, 0, 1, 2, 3, 4], "r2SCAN_relaxations_in_the_small_cell": 327, "r2SCAN_relaxations_in_the_main_cell": 33, "HSE06_relaxations": 17}, "host_crystal": {"lattice": "relaxed in r²SCAN", "primitive_cell_Å": ["3.1830 0.0000 0.0000", "-1.5915 2.7566 0.0000", "0.0000 0.0000 5.1833"], "atoms_Å": ["Ga 0.0000 1.8377 0.0001", "Ga 1.5915 0.9189 2.5917", "N 0.0000 1.8377 1.9530", "N 1.5915 0.9189 4.5447"], "static_permittivity_in_r2SCAN_xx_yy_zz": [9.6, 9.6, 10.6], "supercells": {"small": {"atoms": 72, "nearest_image_Å": 9.9}, "main": {"atoms": 156, "nearest_image_Å": 12.6, "matrix": [[3, -1, 1], [-2, -3, 2], [1, -2, -2]], "k_point": [0.23, 0.27, 0.25]}, "large": {"atoms": 312, "nearest_image_Å": 16.4}}}, "run_times": ["search of many r²SCAN relaxations, four at a time, in the small cell, 8 runs (72 atoms): 453 to 1,171 s each on 16 vCPUs (AMD EPYC).", "r²SCAN relaxation, in the main cell, 38 runs: 49 to 214 s each on 8 vCPUs (AMD EPYC, Intel Xeon).", "HSE06 band edges, in the primitive cell (4 atoms): 11 s on 32 vCPUs (AMD EPYC).", "r²SCAN band edges, in the primitive cell, 2 runs (4 atoms): 6 to 9 s each on 32 vCPUs (AMD EPYC).", "HSE06 relaxation, in the main cell, 18 runs: 6 to 25 s each on one H100.", "r²SCAN relaxation, in the large cell: 58 s on 32 vCPUs (AMD EPYC).", "r²SCAN relaxation, in the large cell, 3 runs: 6 to 10 s each on one H100."]}